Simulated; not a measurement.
{"formula": "NaF", "space_group": "Fm-3m", "property": "a first look at the phonon spectrum and its stability", "method": {"name": "harmonic phonons in a learned potential, starting from the crystal as relaxed in r²SCAN", "program": "the learned potential PET-MAD", "settings": {"potential": "PET-MAD"}, "run_in": "PET-MAD", "by_quantity": ["standard entropy: PET-MAD, harmonic, on a structure that the potential relaxed and DFT didn't, at 298 K", "heat capacity: PET-MAD, harmonic, at constant volume, on a structure that the potential relaxed and DFT didn't, at 298 K", "highest phonon at Γ without LO–TO splitting: PET-MAD, harmonic, on a structure that the potential relaxed and DFT didn't"], "in_general": "The potential, and not DFT, relaxes the crystal. Force constants come from moving each atom in a supercell. A potential has no electric fields or spins, so the LO–TO splitting is missing. In PET-MAD, 14 of 217 non-magnetic crystals known at room temperature have imaginary modes, and nine in ten of the stable ones' entropies lie within 8% of measured ones (CRC Handbook; Robie and Hemingway, 1995). The potential gives the forces, and no DFT is run. Our own scripts relax the crystal, and find the force constants and frequencies at the calculated wavevectors. phonopy interpolates, and the scripts sum over its modes."}, "notes": ["Harmonic phonons in the learned potential PET-MAD, which learned r²SCAN, from moving each atom in a supercell at least 15 Å across. The potential itself relaxed the crystal, to 12.12 Å³ per atom, and every value here is for that structure, which DFT didn't relax. The potential has no electric fields, so a polar insulator's LO–TO splitting is missing, and the top of its spectrum may be too low.", "Dispersion: every mode's frequency in cm⁻¹ along three lines from Γ, in the reciprocal axes of the conventional cell, up to the wave that doubles the primitive cell. A point with * is interpolated."], "values": {"has_no_imaginary_phonon_by_a_learned_potential": true, "lowest_optical_phonon_at_Γ_(negative_if_imaginary)_by_a_learned_potential_in_cm⁻¹": 270, "highest_phonon_at_Γ_without_the_LO_shift_by_a_learned_potential_in_cm⁻¹": 270, "lowest_phonon_among_the_waves_that_double_the_cell_(negative_if_imaginary)_by_a_learned_potential_in_cm⁻¹": 146, "most_imaginary_phonon_(negative_or_0_if_there_is_none)_by_a_learned_potential_in_cm⁻¹": 0, "top_of_the_phonon_spectrum_by_a_learned_potential_in_cm⁻¹": 409, "mean_phonon_frequency_by_a_learned_potential_in_cm⁻¹": 236, "ratio_of_the_lowest_phonon_gap's_upper_edge_to_its_lower_(1_if_there_is_no_gap)_by_a_learned_potential": 1, "zero-point_energy_by_a_learned_potential_in_meV_per_atom": 43.8, "vibrational_entropy_at_298_K_by_a_learned_potential_in_J/(K·mol_of_atoms)": 24.4, "harmonic_heat_capacity_at_298_K_by_a_learned_potential_in_J/(K·mol_of_atoms)": 22.3}, "structure": {"cell": {"a": 4.594}, "sites": [["Na", "4a", 0, 0, 0], ["F", "4b", 0.5, 0.5, 0.5]], "relaxed_in": "r²SCAN", "starting_structure": "a measured one from the Crystallography Open Database"}, "notes_on_the_results": {"notes": ["Stability: no mode is imaginary at the wavevectors that were calculated, and the interpolation finds none between them, though it can miss a weak instability to a uniform strain.", "At Γ the optical modes are at 270 (×3) cm⁻¹. The whole spectrum's top is 409 cm⁻¹.", "On the zone's boundary, where a wave doubles the cell, the lowest mode at each point is 146 cm⁻¹ at X and 193 cm⁻¹ at L. The softest has 61% of its kinetic energy on Na and 39% on F, and moves the atoms mostly across the wavevector. Na moves furthest.", "The spectrum has no gap wider than 6 cm⁻¹.", "The mean frequency is 236 cm⁻¹. By element it is 222 for Na and 249 for F. At 298 K the root-mean-square displacement along one axis is 0.100 Å for Na and 0.099 Å for F.", "The zero-point energy is 43.8 meV per atom, and the vibrational free energy, with it, is 11 meV per atom at 298 K, −94 at 600 K and −291 at 1000 K. At 298 K the entropy is 24.4 and the heat capacity at constant volume 22.3 J/(K·mol of atoms), which is 89% of 3R. These leave out anharmonicity, thermal expansion and any part of the electrons or spins.", "Along (ζ, 0, 0), ζ = 0: 0 (×3), 270 (×3); ζ = 1/4*: 65 (×2), 111, 277 (×2), 353; ζ = 1/2: 101 (×2), 211, 276 (×2), 354; ζ = 3/4*: 134 (×2), 270, 279 (×2), 308; ζ = 1: 146 (×2), 266, 284 (×2), 310.", "Along (ζ, ζ, 0), ζ = 0: as above; ζ = 1/4: 80, 104, 143, 253, 274, 402; ζ = 1/2: 167, 191, 216, 244, 285, 334; ζ = 3/4: 165, 220, 239, 261, 286, 301; ζ = 1: 146 (×2), 266, 284 (×2), 310.", "Along (ζ, ζ, ζ), ζ = 0: as above; ζ = 1/8*: 64 (×2), 87, 269 (×2), 357; ζ = 1/4*: 118 (×2), 164, 258 (×2), 408; ζ = 3/8*: 163 (×2), 235 (×2), 254, 360; ζ = 1/2: 193 (×2), 214 (×2), 309, 322."]}, "run_times": {"this_calculation": ["The learned potential PET-MAD, relaxation, and finite-displacement phonons in a supercell (256 atoms, 12 displacements): 35 s on 4 vCPUs (AMD EPYC).", "phonopy, phonon spectrum and thermal properties from given force constants (2 atoms): 2 s on 4 vCPUs (AMD EPYC).", "phonopy, phonon dispersion from given force constants (2 atoms): 1 s on 4 vCPUs (AMD EPYC).", "Together these used 2.5 vCPU-minutes."]}}